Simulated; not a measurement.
{"formula": "FeCoPt2", "space_group": "P4/mmm", "property": "optical response and colour of a metal", "method": {"name": "r²SCAN", "program": "dft", "known_error": "In our tests on 21 metals, its reflectance near 633 nm missed the measured one by 4 percentage points in the median, but by 19 to 28 in copper, TiN and AuAl₂, and in an earlier test by 38 in VN."}, "notes": ["The spectrum is that of independent particles, without local fields or spin–orbit coupling. The free electrons' damping isn't calculated, but taken as 0.1 eV. The transitions between bands are smeared by 0.1 eV, and their lifetimes, which would smooth peaks and dips, are left out.", "A reflectance is a flat surface's at normal incidence, and the colour is that of its mirror reflection in daylight. They and ε are means over polarisations. The film is free-standing and has that mean ε, and the sunlight is AM1.5G. The sphere is far smaller than the wavelength, and a value for a range is a mean over photon energy.", "These are the figures of the magnetic order that is given, and can change much with that order. The plasma energy and colour can be far off if the moments are false.", "The lowest plasmon is taken as the first energy at which ε₁ rises through zero with an ε₂ under 2, or under 5 if that zero is sharp.", "The remaining notes are on the crystal's structure and ground state.", "r²SCAN can give a metal moments that are too large, or that the real one lacks, and can choose the wrong order."], "caution": "The crystal's structure or ground state is in some doubt; see the notes after the results.", "values": {"unscreened_plasma_energy_of_free_electrons_eV": 6.38, "polarisation_of_plasmon_and_onset": "none, as they are those of the mean ε", "lowest_plasmon_eV": null, "interband_onset_eV": null, "reflectance_percent": {"450 nm": 64, "550 nm": 62, "633 nm": 61, "650 nm": 61}, "permittivity_at_633_nm": {"ε1": -1.3, "ε2": 32}, "interband_ε2": {"0.5 eV": 9.2, "0.75 eV": 15, "1 eV": 17, "1.25 eV": 30, "1.5 eV": 33, "2 eV": 31, "3 eV": 16, "5 eV": 6.9}, "plasmonic_quality_−ε1/ε2_at_633_nm": 0.04, "colour_CIELAB": {"L*": 83, "a*": -1, "b*": -2, "C*": 2}, "sunlight_absorbed_by_an_opaque_piece_percent": 37, "daylight_through_a_10_nm_film_percent": 14, "width_of_hyperbolic_range_eV": 0.0, "absorption_of_a_small_sphere_in_water_um2_per_um3": {"400 to 700 nm": 11, "700 to 1350 nm": 4.5}, "mean_interband_ε2_from_800_to_2500_nm": 21}, "structure": {"cell": {"a": 3.831, "c": 3.721}, "sites": [["Fe", "1a", 0, 0, 0], ["Co", "1c", 0.5, 0.5, 0], ["Pt", "2e", 0, 0.5, 0.5]], "relaxed_in": "r²SCAN", "starting_structure": "a calculated one from the Open Quantum Materials Database"}, "ground_state": {"method": "r²SCAN", "program": "dft", "energy_above_hull_meV_per_atom": 0, "magnetic_order": "ferromagnetic"}, "notes_on_the_results": {"notes": ["The mean ε₁ first rises through zero at 1.06 eV, but with an ε₂ of 22 that is too damped to count as a plasmon. The mean ε has no plasmon up to 24 eV.", "Up to 8 eV, the mean ε₂ of the transitions between bands has a local peak of 34 at 1.4 eV. It is already over 1 at 0.3 eV, the lowest energy that is looked at, so no onset is given.", "At 633 nm, by axis, ε is −2.2 + 36i across c and 0.29 + 23i along c. Depending on the polarisation, it reflects 64% across c and 56% along c, a contrast of 8 points.", "The absorption of a small sphere of it in water has no strong, clear peak between 0.5 and 5 eV, but rises to 77 μm² per μm³ by 5 eV. The sphere's plasmon needs ε₁ near −3.5 and a small ε₂.", "From 6.87 eV to 7.54 eV, ε₁ is negative for one polarisation and positive for another, and that is the widest of several such stretches. But to count as hyperbolic it has to be larger in size than ε₂ in both, and no such range is 0.05 eV wide. Within that stretch it comes nearest at 7.02 eV, where ε is −0.70 + 4.0i across c and 0.63 + 3.6i along c.", "The remaining notes are on the crystal's structure and ground state.", "Only estimates put some other structures of this formula higher, so one may still be lower. They rest partly on a stored DFT result in the DFT code's r²SCAN+rVV10, shifted by a fit to the scale of the DFT code's r²SCAN, and partly on a structure that a learned potential relaxed, and DFT didn't."]}, "run_times": {"this_property": ["r²SCAN single point with independent-particle optics (4 atoms, 3,920 k-points, 1,960-point k-mesh for the optics, 78 bands, k·p interpolation between the k-points, spin-polarised): 3.4 min on 4 vCPUs (AMD EPYC)."]}}